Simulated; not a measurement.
{"property": "formation energy and charge levels of a defect in a 2D semiconductor or insulator", "host": "monolayer WSe₂ (2H) under 2% biaxial compression", "formula": "WSe2", "defect": "vanadium (V) on a site of W", "symbol": "V_W", "series": ["Atoms on a site of W, in monolayer WSe₂ under 2% biaxial compression, with what is put in changing", "V_W in monolayer WSe₂, with the biaxial strain changing"], "method": "Plane-wave PAW DFT in our DFT code, on a free-standing monolayer that repeats only in its plane, with no symmetry and no vibrations. r²SCAN+rVV10 made 66 rough relaxations in a cell of 48 sites at one k-point, from different sites, remade bonds, random moves and net spins, and from the lowest neutral shapes among 120 relaxations in the learned potential PET-MAD and in another. r²SCAN+rVV10 relaxed the lowest few at each charge in the main cell of 108 sites at Γ, and HSE06, which has no dispersion here, relaxed the lowest few of those, and each charge's shape at the next. r²SCAN+rVV10 also tried HSE06's lowest. rev-vdW-DF2 relaxed only r²SCAN+rVV10's lowest, or failing that HSE06's. Each of these three functionals has its own lattice, which is strained and held. Forces were brought under 0.025 eV/Å. The charges from −2 to +2 were tried. The screened hybrid is a single point on HSE06's structure. It is r²SCAN with a share of exact exchange that follows the sheet's calculated screening, from 7% at short range to 100% at long range. Spin–orbit coupling is only in the values that name it, which are single points with any moment along the normal. Each listed charge's lowest state in the main cell was tested by our DFT code's search for lower electronic states. A charged cell is corrected to a lone defect by our own form of the dielectric-slab correction (after Komsa and others, Phys. Rev. X 4, 031044), with r²SCAN+rVV10's static polarisabilities and the far atoms' potentials.", "lab_check_and_known_error": "This kind missed its lab check for levels, sites and ionisation energies, and passed it for the type of doping. The levels were measured by tunnelling in Mo and W dichalcogenides on substrates, while these sheets are free, and are themselves uncertain by 0.1 to 0.35 eV. With spin–orbit shifts added, HSE06's one-electron levels missed 21 measured depths by 0.30 eV on average (14% of the gap, against a mark of 10%), mostly by being shallower, and ordered 87% of clearly different pairs rightly. Its charge transition levels missed 12 by 0.29 eV (15%), the screened hybrid's by 0.27 (14%), and both ordered only 55% rightly. HSE06 had the measured type of doping in 24 of 26 cases, and the site, shape or spin in 10 of 14, some of them measured on thicker crystals, and two hosts' ionisation energies missed by 3% on average. Before doubtful measurements were set aside those were 25 of 29, 10 of 15 and, for three hosts, 6%. No formation energy was checked against a measurement. In r²SCAN+rVV10, and mostly in Mo and W dichalcogenides, a cell about twice as large moved formation energies and levels by 0.02 eV on average (under 1% of the mean energy or gap), though a shallow carrier's can move by 0.2. In that functional VASP repeated 49 formation energies to 0.02 eV on average (0.7% of their mean size), and 99 levels to under 0.01 eV (0.3% of the gap). In 59 cases from across this kind, a search with three times the starts found an HSE06 state that was over 0.1 eV lower (4% of a typical gap) at 10 of 195 charges, by up to 0.85 eV, though at none in a Mo or W dichalcogenide.", "definitions": "A defect counts as named while its guests stay near their sites and no other atom leaves its own by most of a bond. Other defects of the same atoms, such as swaps, weren't searched in full. Charge transition levels are thermodynamic, between the lowest shapes and spins found at each charge, and include the weakly screened energy of charging a sheet in vacuum. Of the band gaps, only the screened hybrid's and G₀W₀'s have that energy too, so a level just beyond another method's edge (a negative depth) can be inside a free sheet's gap. The screened hybrid's depths can be a few tenths of an eV too large, as its gap is mostly wider than G₀W₀'s and lacks spin–orbit coupling. A substrate or a dielectric would narrow the gap, and make donors and acceptors shallower. A carrier spreads over the cell if its mean weight on the outer half of the atoms is over 60% of that on all. A charge that is only such a carrier isn't counted, and a method that doesn't hold a charge has no value for its levels. A defect that is positive at mid-gap acts as a donor, and one that is negative as an acceptor, while a neutral one may still be a deep trap. There two charges are given where a level lies within 0.1 eV, and a neutral defect's spread carrier counts as given up. The screening length is 2π times the in-plane polarisability. One-electron levels are Kohn–Sham eigenvalues above that method's valence band, aligned by the far atoms with no charge correction. They're among the ten bands on either side of the last filled one, less those that spread over the cell. Without spin or spin–orbit coupling each holds two electrons. HSE06's solid reservoirs have r²SCAN+rVV10's cells, which are scaled to its own minimum unless they hold layers, chains or molecules. In a limit that is rich in one of the host's elements, the monolayer sets the other's, and no further compound is considered. A method in which the monolayer is unstable against its elements has no such limits. Heights count from the bent sheet, and nearest atoms are in Å from the defect's middle, with z along the normal. Moments are Hirshfeld's. A small v is a vacancy.", "notes": ["HSE06 suits metals poorly, so its formation energies that rest on metallic vanadium are less sure, though the levels don't rest on that. In HSE06, r²SCAN+rVV10 and rev-vdW-DF2 that metal has a cohesion of about 3.5, 4.9 and 5.6 eV an atom.", "At the charge +2, HSE06 didn't hold a further hole at the defect.", "At the charge -2, r²SCAN+rVV10 didn't hold a further electron at the defect.", "In the screened hybrid the charge +1 is stable over less than 0.15 eV, which is within the method's error."], "host_values": {"lattice_constants_Å": {"HSE06": [3.221], "r²SCAN+rVV10": [3.233], "rev-vdW-DF2": [3.238]}, "bonds_in_HSE06_Å": {"W–Se": [2.51]}, "band_gap_eV": {"HSE06": 2.15, "screened hybrid": 2.67, "r²SCAN+rVV10": 1.77, "rev-vdW-DF2": 1.55, "r²SCAN+rVV10 with spin–orbit coupling": 1.42}, "valence_band_from_the_vacuum_eV": {"HSE06": -5.4, "screened hybrid": -5.7, "r²SCAN+rVV10": -5.26, "rev-vdW-DF2": -5.24, "r²SCAN+rVV10 with spin–orbit coupling": -5.03}, "static_screening_length_in_r²SCAN+rVV10_Å": 43.5, "formation_energy_eV_per_formula_unit": {"HSE06": -1.9, "r²SCAN+rVV10": -1.58, "rev-vdW-DF2": -1.44}}, "formation_energy_when_neutral_eV": {"from non-magnetic bcc V and bcc W": {"HSE06": -0.2, "r²SCAN+rVV10": -0.31, "rev-vdW-DF2": -0.24}, "on the two limits": "They are lower bounds, since a guest's own compounds with the host's elements may form first, which can raise them by several eV.", "W-rich, with V from non-magnetic bcc V": {"HSE06": -0.2, "r²SCAN+rVV10": -0.31, "rev-vdW-DF2": -0.24}, "Se-rich, with V from non-magnetic bcc V": {"HSE06": -2.1, "r²SCAN+rVV10": -1.89, "rev-vdW-DF2": -1.69}}, "charge_with_the_Fermi_level_at_mid_gap": {"HSE06": "-1", "screened hybrid": "-1", "r²SCAN+rVV10": "-1", "rev-vdW-DF2": "-1"}, "charges_stable_within_the_gap": {"HSE06": [0, -1], "screened hybrid": [1, 0, -1]}, "charge_transition_levels": [{"transition": "(+1/0)", "caution": "Some of these results are doubtful; see the notes after them.", "from_the_vacuum_eV": {"HSE06": -5.65, "screened hybrid": -5.64, "r²SCAN+rVV10": -5.53}, "above_the_valence_band_eV": {"HSE06": -0.24, "screened hybrid": 0.06, "r²SCAN+rVV10": -0.27}, "below_the_conduction_band_eV": {"HSE06": 2.39, "screened hybrid": 2.61, "r²SCAN+rVV10": 2.03}, "notes_on_the_results": {"caution": ["The defect overlaps its images, so this value depends on the cell's size. In r²SCAN+rVV10 it moves by -0.24 eV from Γ to the zone's boundary."]}}, {"transition": "(0/-1)", "caution": "Some of these results are doubtful; see the notes after them.", "from_the_vacuum_eV": {"HSE06": -4.78, "screened hybrid": -4.8, "r²SCAN+rVV10": -4.76, "rev-vdW-DF2": -4.77, "r²SCAN+rVV10 with spin–orbit coupling": -4.6}, "above_the_valence_band_eV": {"HSE06": 0.62, "screened hybrid": 0.9, "r²SCAN+rVV10": 0.5, "rev-vdW-DF2": 0.47, "r²SCAN+rVV10 with spin–orbit coupling": 0.42}, "below_the_conduction_band_eV": {"HSE06": 1.53, "screened hybrid": 1.77, "r²SCAN+rVV10": 1.26, "rev-vdW-DF2": 1.08, "r²SCAN+rVV10 with spin–orbit coupling": 1.0}, "notes_on_the_results": {"caution": ["In r²SCAN+rVV10 with spin–orbit coupling a carrier spreads over the cell, unlike in HSE06."]}}], "agreement_of_the_methods": "HSE06, r²SCAN+rVV10 and rev-vdW-DF2 agree on the sign of the formation energy from the elements, and span 0.11 eV, or 35% of the largest. HSE06, screened hybrid, r²SCAN+rVV10 and rev-vdW-DF2 agree on its charge at mid-gap. From the vacuum, the 3 functionals' (+1/0) levels span 0.12 eV, or 6% of HSE06's gap. From the vacuum, the 4 functionals' (0/-1) levels span 0.04 eV, or 2% of HSE06's gap.", "states": [{"charge": 1, "method": "HSE06", "net_spin_μB": 0, "structure": "One V lies 0.08 Å sideways from a site of W, with 6 Se at 2.42 (×2) and 2.47 (×4) Å and 6 W at 3.12 (×2), 3.24 (×2) and 3.34 (×2) Å.", "Bader_charges_e": ["V +1.28"], "one_electron_levels_in_the_gap_eV": {"HSE06": ["0.26: empty, 58% on W, 31% on Se, 11% on V"]}, "charge_correction_eV": 0.71, "nearest_atoms": ["V 0.00 0.00 0.00", "Se 1.51 -0.87 1.68", "Se 1.51 -0.87 -1.68", "Se -0.07 1.86 1.63", "Se -0.07 1.86 -1.63", "Se -1.64 -0.87 1.63", "Se -1.64 -0.87 -1.63", "W 1.52 -2.73 0.00", "W 3.13 0.05 0.00", "W -1.67 -2.77 0.00", "W 1.56 2.83 0.00", "W -3.34 0.01 0.00", "W -1.68 2.89 0.00"]}, {"charge": 0, "method": "HSE06", "net_spin_μB": 1, "structure": "One V lies 0.05 Å sideways from a site of W, with 6 Se at 2.43 (×2) and 2.47 (×4) Å and 6 W at 3.16 (×2), 3.24 (×2) and 3.30 (×2) Å.", "largest_moments_μB": ["V 0.58", "W 0.16", "W 0.15"], "Bader_charges_e": ["V +1.28"], "one_electron_levels_in_the_gap_eV": {"HSE06": ["2.00: up, empty, 36% on Se, 34% on W, 29% on V", "0.51: down, empty, 55% on W, 33% on Se, 12% on V"], "r²SCAN+rVV10 with spin–orbit coupling": []}, "nearest_atoms": ["V 0.00 0.00 0.00", "Se 1.53 -0.88 1.67", "Se 1.53 -0.88 -1.67", "Se -0.04 1.85 -1.64", "Se -1.62 -0.89 1.64", "Se -1.62 -0.89 -1.64", "Se -0.04 1.85 1.64", "W 3.16 0.04 0.00", "W 1.55 -2.76 0.00", "W -1.65 -2.78 0.00", "W 1.59 2.82 0.00", "W -3.30 0.00 0.00", "W -1.65 2.86 0.00"]}, {"charge": -1, "method": "HSE06", "net_spin_μB": 0, "structure": "One V lies on a site of W, with 6 Se at 2.45 Å and 6 W at 3.23 Å.", "Bader_charges_e": ["V +1.28"], "one_electron_levels_in_the_gap_eV": {"HSE06": ["0.14 (×2): filled, 63% on W, 28% on Se, 8% on V"], "r²SCAN+rVV10 with spin–orbit coupling": []}, "charge_correction_eV": 0.78, "nearest_atoms": ["V 0.00 0.00 0.00", "Se -1.57 -0.91 1.64", "Se 0.00 1.81 1.64", "Se 0.00 1.81 -1.65", "Se -1.57 -0.91 -1.65", "Se 1.57 -0.91 -1.65", "Se 1.57 -0.91 1.65", "W 1.61 2.79 0.00", "W -3.23 0.00 0.00", "W -1.61 -2.79 0.00", "W -1.62 2.79 0.00", "W 1.61 -2.80 0.00", "W 3.23 0.00 0.00"]}], "run_times": ["r²SCAN+rVV10 single point in our DFT code (48 atoms): 22 s on 4 vCPUs (AMD EPYC).", "r²SCAN+rVV10 rough relaxations of the search, up to eight in turn, in our DFT code, 16 runs (48 atoms): 64 to 2,802 s each on 4 vCPUs (AMD EPYC, Intel Xeon).", "relaxations with a learned potential, and not DFT (48 atoms): 6 s on one shared H100.", "relaxations with the learned potential PET-MAD, and not DFT (48 atoms): 83 s on 16 vCPUs (AMD EPYC).", "r²SCAN+rVV10 single point in our DFT code, 5 runs (108 atoms): 39 to 251 s each on 16 vCPUs (AMD EPYC, Intel Xeon, Intel Xeon 6975P-C).", "r²SCAN+rVV10 relaxation in our DFT code, 7 runs (108 atoms): 53 to 493 s each on 16 vCPUs (AMD EPYC, Intel Xeon).", "HSE06 single point in our DFT code (108 atoms): 206 s on 16 vCPUs (Intel Xeon).", "HSE06 relaxation in our DFT code, 6 runs (108 atoms): 15 to 27 s each on one H100.", "HSE06 search for a lower electronic state in our DFT code, 3 runs (108 atoms): 56 to 106 s each on one H100.", "r²SCAN+rVV10 search for a lower electronic state in our DFT code, 3 runs (108 atoms): 429 to 927 s each on 16 vCPUs (AMD EPYC, Intel Xeon).", "screened hybrid single point in our DFT code (108 atoms): 26 s on one H100.", "screened hybrid single point with a search for a lower electronic state in our DFT code, 3 runs (108 atoms): 50 to 113 s each on one H100.", "rev-vdW-DF2 single point in our DFT code (108 atoms): 39 s on 16 vCPUs (Intel Xeon).", "rev-vdW-DF2 relaxation with a search for a lower electronic state in our DFT code, 3 runs (108 atoms): 80 to 226 s each on 16 vCPUs (Intel Xeon).", "r²SCAN+rVV10 spin–orbit single point in our DFT code (108 atoms): 21 s on one H100.", "r²SCAN+rVV10 spin–orbit single point with a search for a lower electronic state in our DFT code, 3 runs (108 atoms): 20 to 37 s each on one H100."]}